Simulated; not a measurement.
{"formula": "CoSc2IrO8", "space_group": "Cmmm", "property": "band gap", "method": {"name": "HSE06, without phonons or spin–orbit coupling", "program": "dft", "known_error": "In our tests on 44 magnetic insulators of 3d metals, HSE06 missed the measured gap, mostly an edge of absorption, by 0.7 eV on average, and was usually too wide."}, "notes": ["The least direct gap is taken within one spin.", "HSE06's band edges were sought on its k-mesh, at points where the ground state's bands lie at or near their edges, and where its own levels pointed to a narrower gap. So a place that symmetry doesn't fix is usually taken from those bands, and is only rough.", "HSE06 with spin–orbit coupling isn't set up here for magnets.", "Spin–orbit coupling, which is left out, may change this gap.", "An atomic sphere holds only a third to three quarters of a 4d or 5d ion's spin.", "Coordinates of k are in the reciprocal axes of the conventional cell.", "The remaining notes are on the crystal's structure and ground state.", "The magnetic orders were compared without spin–orbit coupling, which is strong on Ir, and can change which is lowest.", "r²SCAN+U can choose the wrong magnetic order, or give one to a crystal that really has none."], "caution": "Some of these results are doubtful; see the notes after them.", "structure": {"cell": {"a": 6.407, "b": 6.72, "c": 6.303}, "sites": [["Co", "2a", 0, 0, 0], ["Sc", "4l", 0, 0.5, 0.2433], ["Ir", "2d", 0, 0, 0.5], ["O", "4g", 0.2845, 0, 0], ["O", "4h", 0.2931, 0, 0.5], ["O", "8n", 0, 0.1867, 0.2738]], "relaxed_in": "r²SCAN+U (U = 2.3 eV on Co)", "starting_structure": "a calculated one from the Alexandria database"}, "values": {"band_gap_eV": 0.3, "gap_type": "between opposite spins", "valence_top_at": "near k = (0.53, 0, 0.5)", "conduction_bottom_at": "near k = (0.11, 0, 0.5)", "least_direct_gap_eV": 0.48, "least_direct_gap_at": "zone-boundary point k = (0, 0, 0.5)", "band_gap_with_spin_orbit_eV": null, "sizes_of_the_largest_moments_within_atomic_spheres_μB": {"Co": 2.91, "Ir": 0.7, "O": 0.15}}, "ground_state": {"method": "r²SCAN+U", "program": "dft", "energy_above_hull_meV_per_atom": 95, "band_gap_eV": 0.0, "band_gap_with_spin_orbit_eV": 0.0, "magnetic_order": "ferrimagnetic"}, "notes_on_the_results": {"notes": ["The valence top is in the majority spin, and the conduction bottom in the other.", "HSE06 can hold up moments and open a false gap in a compound of a 4d or 5d metal that is really a metal, as many ruthenates and molybdates are.", "The remaining notes are on the crystal's structure and ground state.", "The crystal comes out as a metal with its U, which suits insulators: a U favours moments, and an order of charges or orbitals that would open a gap can be missed.", "Spin–orbit coupling takes the ground state's density of states at the Fermi level from 0.26 to 0.32 per eV per atom."]}, "run_times": {"this_property": ["HSE06 single point with band energies, 3 runs (12 atoms, 108 k-points, spin-polarised): from 51 s to 60 s (both of those: bands at 15 k-points) on 16 vCPUs (AMD EPYC), summing to 2.8 min.", "PBEsol+U single point, 6 runs (12 atoms, 32 k-points, spin-polarised): 8 to 11 s each on 4 vCPUs (AMD EPYC), summing to 58 s.", "PBEsol+U search for the lowest filling of the orbitals (12 atoms, 32 k-points, spin-polarised, light settings): 31 s on 4 vCPUs (AMD EPYC).", "Together these used 50 vCPU-minutes."]}}